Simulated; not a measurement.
{"formula": "CeCd(AsO4)2", "space_group": "I-4m2", "property": "band gap", "method": {"name": "HSE06, without phonons or spin–orbit coupling, but for the values that name the coupling", "program": "dft", "known_error": "In our three tests on gaps that end in an empty f level, HSE06 without spin–orbit coupling lay 0 to 1.1 eV above the measured optical gap."}, "notes": ["The change that spin–orbit coupling makes to the gap is from HSE06 made self-consistent with it.", "Coordinates of k are in the reciprocal axes of the conventional cell."], "values": {"band_gap_eV": 3.36, "gap_type": "direct", "valence_top_at": "zone-boundary point k = (0.5, 0, 0.5)", "conduction_bottom_at": "zone-boundary point k = (0.5, 0, 0.5)", "least_direct_gap_eV": 3.36, "band_gap_with_spin_orbit_eV": 3.22, "gap_type_with_spin_orbit": "indirect, but nearly direct", "conduction_bottom_with_spin_orbit_at": "near k = (0.25, 0.25, 0.58)", "least_direct_gap_with_spin_orbit_eV": 3.23}, "structure": {"cell": {"a": 7.103, "c": 6.359}, "sites": [["Ce", "2a", 0, 0, 0], ["Cd", "2c", 0, 0.5, 0.25], ["As", "2b", 0, 0, 0.5], ["As", "2d", 0, 0.5, 0.75], ["O", "8i", 0.1796, 0, 0.6752], ["O", "8i", 0.3157, 0, 0.0826]], "relaxed_in": "r²SCAN", "starting_structure": "a calculated one from the Alexandria database"}, "ground_state": {"method": "r²SCAN", "program": "dft", "energy_above_hull_meV_per_atom": 4, "band_gap_eV": 2.0, "magnetic_order": "none"}, "run_times": {"this_property": ["HSE06 single point with band energies (12 atoms, 4×4×4 k-mesh, bands at 3 k-points): 34 s on 16 vCPUs (AMD EPYC).", "r²SCAN+SOC single point with band energies (12 atoms, 32 k-points, with a search for the band edges over many further k-points): 12 s on 16 vCPUs (Intel Xeon).", "HSE06+SOC single point with band energies (12 atoms, 4×4×4 k-mesh, bands at 2 k-points): 3.6 min on 16 vCPUs (Intel Xeon).", "Together these used 70 vCPU-minutes."]}}